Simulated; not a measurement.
{"formula": "Sc2Co", "space_group": "I4/mcm", "property": "surface energy and work function", "of": {"face": "(2 1 1)", "termination": "Co, with Sc at 0.18 Å beneath it as cut"}, "method": {"name": "r²SCAN on a slab", "program": "dft", "known_error": "In our r²SCAN tests on four faces of Fe and Ni, work functions were 0.25 to 1.0 eV too low, and Fe's mean surface energy matched measurement; other magnets' are untested."}, "notes": ["The slab was started in the crystal's magnetic order, and no other was tried at the face.", "The surface stress is rough: in our test on one face of a metal, it went from 0.8 to 1.9 N/m with the mesh and the thickness.", "The moments are sizes, for each element's outermost atoms, however deep those lie. Each is within a sphere whose radius is about 0.4 of its atom's shortest bond, so a change in that bond at the face changes the value by that alone.", "The cut breaks 29.2 Sc–Sc (3.08 to 3.62 Å), 18.0 Sc–Co (2.71 Å) and 2.2 Co–Co (2.81 Å) bonds per nm², for the two new faces together.", "The slab is bare and stoichiometric. A learned potential (PET-OMat) chose its cut and starting positions, from which r²SCAN relaxed it. A reconstruction may have been missed, and no other thickness was tried.", "The remaining notes are on the crystal's structure and ground state.", "r²SCAN puts the magnetic metals Cr, Fe and Co too low in energy beside many of their compounds, so one that has been made can seem unstable, most of all where that element is among its competing phases.", "r²SCAN can give a metal moments that are too large, or that the real one lacks, and can choose the wrong order."], "caution": "Some of these results are doubtful; see the notes after them.", "structure": {"cell": {"a": 6.325, "c": 5.623}, "sites": [["Sc", "8h", 0.1797, 0.6797, 0], ["Co", "4a", 0, 0, 0.25]], "relaxed_in": "r²SCAN", "starting_structure": "a measured one from the Crystallography Open Database", "slab": {"atoms": 60, "thickness_A": 12.6, "surface_cell": {"a": 8.46, "b": 10.56, "gamma": 84.6}}}, "values": {"surface_energy_J_per_m2": 1.15, "work_function_eV": 2.96, "tensile_surface_stress_averaged_over_directions_N_per_m": 0.5, "outer_atoms_move_out_from_slab_middle_A": {"Co": -1.75}, "moment_within_spheres_of_topmost_atoms_μB": {"Co": 0.03}, "their_moment_within_spheres_in_the_crystal_μB": {"Co": 0.87}}, "ground_state": {"method": "r²SCAN", "program": "dft", "energy_above_hull_meV_per_atom": 63, "magnetic_order": "antiferromagnetic"}, "notes_on_the_results": {"notes": ["Those differ slightly, which adds to the error of any difference between the runs, and can by itself fail a check.", "Relaxing forms new Sc–Co bonds of 2.49 Å in place of severed ones.", "It moves Co atoms by up to 2.6 Å, so the values are of a face that has rearranged, and may no longer end as it was cut.", "The remaining notes are on the crystal's structure and ground state.", "Learned potentials relaxed some other structures of this formula and put them higher, and DFT didn't calculate them, so one may still be lower."]}, "run_times": {"this_property": ["The learned potential PET-OMat, first guess at the structure, which DFT may not use (12 atoms): 6 s on 4 vCPUs (AMD EPYC).", "The learned potential PET-OMat, screening and relaxations of candidate slabs, 3 runs (at most 96 atoms): from 44 s (1 face) to 3.5 min (12 faces) on 16 vCPUs, summing to 5.7 min.", "r²SCAN relaxation in a fixed cell, 4 runs (spin-polarised, cell with vacuum): from 3.0 min (36 atoms, 35 k-points, 4 steps) to 75 min (72 atoms, 16 k-points, 9 steps) on 16 vCPUs (Intel Xeon), summing to 89 min.", "r²SCAN single point, 8 runs (spin-polarised): from 84 s (12 atoms, 1,008 k-points) to 9.8 min (60 atoms, 42 k-points, cell with vacuum) on 16 vCPUs (Intel Xeon), summing to 37 min.", "r²SCAN single point (72 atoms, 36 k-points, spin-polarised, cell with vacuum): 49 min on 32 vCPUs (Intel Xeon).", "r²SCAN relaxation in a fixed cell, with its SCF unconverged (36 atoms, 35 k-points, spin-polarised, cell with vacuum): 28 min on 16 vCPUs (Intel Xeon).", "r²SCAN relaxation in a fixed cell (36 atoms, 35 k-points, spin-polarised, cell with vacuum, 6 steps): 95 min on 32 vCPUs (Intel Xeon).", "Together these used 120 vCPU-hours.", "These runs were for 5 cuts of its faces together."]}}